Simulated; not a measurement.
{"formula": "Ca2FeVO6", "space_group": "P2_1/c", "property": "electric field gradients and quadrupole couplings", "method": {"name": "r²SCAN+U (U = 2.5 eV on Fe and 1 eV on V)", "program": "dft", "known_error": "In our tests on 74 crystals, none a known magnet or with a U, 83 quadrupole couplings lay typically 10% from the measured ones, but small ones can be far off, and in four salts with nearly degenerate d orbitals Fe's Mössbauer splittings were mostly 1.6 to 3 times too large."}, "notes": ["The gradients are for atoms at rest. Vzz is the tensor's principal value of largest size. A coupling is the size of eQVzz/h, for the isotope's tabulated quadrupole moment Q (Stone, IAEA, INDC(NDS)-0833, 2021). A site's number counts its element's sites in the structure's order.", "The gradients are those of the magnetic state, whose order, uneven filling of the orbitals or slight distortion can give a site a gradient or an asymmetry that the structure's symmetry forbids. Where it makes a site's atoms differ, the largest is given. An NQR line leaves out the hyperfine field of that order, which would split it.", "The remaining notes are on the crystal's structure and ground state.", "In our tests on oxides, the gap in r²SCAN with a U missed measured ones by 0.5 eV on average, and was about as often too wide as too narrow.", "r²SCAN+U can choose the wrong magnetic order, or give one to a crystal that really has none."], "caution": "Some of these results are doubtful; see the notes after them.", "values": {"sites": {"Ca": {"Vzz_1e21_V_per_m2": -1.97, "asymmetry": 0.52, "isotope": "43Ca", "quadrupole_coupling_size_MHz": 1.94, "highest_NQR_line_MHz": 0.404}, "Fe": {"Vzz_1e21_V_per_m2": -0.72, "asymmetry": 0.37}, "V": {"Vzz_1e21_V_per_m2": -0.53, "asymmetry": 0.9, "Vzz_axis": "at 24° to its shortest bond (to O)", "isotope": "51V", "quadrupole_coupling_size_MHz": 0.664, "highest_NQR_line_MHz": 0.13}, "O1": {"Vzz_1e21_V_per_m2": 4.32, "asymmetry": 0.29, "isotope": "17O", "quadrupole_coupling_size_MHz": 2.67, "highest_NQR_line_MHz": 0.788}, "O2": {"Vzz_1e21_V_per_m2": 4.51, "asymmetry": 0.3, "isotope": "17O", "quadrupole_coupling_size_MHz": 2.79, "highest_NQR_line_MHz": 0.823}, "O3": {"Vzz_1e21_V_per_m2": 4.36, "asymmetry": 0.07, "isotope": "17O", "quadrupole_coupling_size_MHz": 2.7, "highest_NQR_line_MHz": 0.809}}}, "structure": {"cell": {"a": 5.318, "b": 5.414, "c": 9.246, "beta": 125.19}, "sites": [["Ca", "4e", 0.2402, 0.0449, 0.7495], ["Fe", "2a", 0, 0, 0], ["V", "2d", 0.5, 0, 0.5], ["O", "4e", 0.1788, 0.201, 0.4611], ["O", "4e", 0.2599, 0.7178, 0.4592], ["O", "4e", 0.3346, 0.0181, 0.2586]], "relaxed_in": "r²SCAN+U (U = 2.5 eV on Fe and 1 eV on V)", "starting_structure": "a guess, made by putting other elements into a known structure and scaling its cell"}, "ground_state": {"method": "r²SCAN+U", "program": "dft", "energy_above_hull_meV_per_atom": 55, "magnetic_order": "antiferromagnetic"}, "notes_on_the_results": {"notes": ["By Löwdin's projections, V's d orbitals hold 3.12 electrons, and dxy + dx²−y² − (dxz + dyz)/2 − dz² is −0.01, with z along the axis of Vzz. These counts move charge from anions to cations, so they compare only between sites with like neighbours, and to about 0.03 electron. A positive imbalance makes Vzz more positive, but uneven p orbitals, which aren't counted, often outweigh it.", "Where the asymmetry is near 1, Vzz's sign and axis say little."]}, "run_times": {"this_property": ["r²SCAN+U single point with electric field gradients (40 atoms, 96 k-points, spin-polarised): 33 s on 16 vCPUs (AMD EPYC).", "r²SCAN+U single point (40 atoms, 96 k-points, spin-polarised): 44 s on 16 vCPUs (AMD EPYC).", "Together these used 21 vCPU-minutes."]}}